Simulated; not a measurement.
{"formula": "CaCu5Al7", "space_group": "Imm2", "property": "electric field gradients and quadrupole couplings", "method": {"name": "r²SCAN", "program": "dft", "known_error": "In our tests on 74 crystals, 83 quadrupole couplings of various elements lay typically 10% from the measured ones, and within 25% four times in five, though small ones can be far off."}, "notes": ["The gradients are for atoms at rest. Vzz is the tensor's principal value of largest size. A coupling is the size of eQVzz/h, for the isotope's tabulated quadrupole moment Q (Stone, IAEA, INDC(NDS)-0833, 2021). A site's number counts its element's sites in the structure's order."], "caution": "Some of these results are doubtful; see the notes after them.", "structure": {"cell": {"a": 5.082, "b": 8.704, "c": 8.655}, "sites": [["Ca", "2a", 0, 0, 0], ["Cu", "2b", 0, 0.5, 0.274], ["Cu", "8e", 0.2486, 0.2523, 0.7499], ["Al", "2a", 0, 0, 0.3517], ["Al", "2a", 0, 0, 0.6561], ["Al", "2b", 0, 0.5, 0.7303], ["Al", "4d", 0, 0.2882, 0.4946], ["Al", "4d", 0, 0.3484, 0.0099]], "relaxed_in": "r²SCAN", "starting_structure": "a calculated one from the Alexandria database"}, "values": {"sites": {"Ca": {"Vzz_1e21_V_per_m2": null}, "Cu1": {"Vzz_1e21_V_per_m2": 3.11, "asymmetry": 0.51, "Vzz_axis": "along c", "isotope": "63Cu", "quadrupole_coupling_size_MHz": 16.6, "highest_NQR_line_MHz": 8.63}, "Cu2": {"Vzz_1e21_V_per_m2": 2.21, "asymmetry": 0.78, "Vzz_axis": "at 40° to its shortest bond (to Al)", "isotope": "63Cu", "quadrupole_coupling_size_MHz": 11.7, "highest_NQR_line_MHz": 6.43}, "Al1": {"Vzz_1e21_V_per_m2": 1.67, "asymmetry": 0.72, "isotope": "27Al", "quadrupole_coupling_size_MHz": 5.94, "highest_NQR_line_MHz": 1.64}, "Al2": {"Vzz_1e21_V_per_m2": -1.25, "asymmetry": 0.89, "isotope": "27Al", "quadrupole_coupling_size_MHz": 4.44, "highest_NQR_line_MHz": 1.2}, "Al3": {"Vzz_1e21_V_per_m2": 1.57, "asymmetry": 0.17, "isotope": "27Al", "quadrupole_coupling_size_MHz": 5.55, "highest_NQR_line_MHz": 1.66}, "Al4": {"Vzz_1e21_V_per_m2": 1.93, "asymmetry": 0.34, "isotope": "27Al", "quadrupole_coupling_size_MHz": 6.82, "highest_NQR_line_MHz": 2.0}, "Al5": {"Vzz_1e21_V_per_m2": 1.71, "asymmetry": 0.45, "isotope": "27Al", "quadrupole_coupling_size_MHz": 6.04, "highest_NQR_line_MHz": 1.75}}}, "ground_state": {"method": "r²SCAN", "program": "dft", "energy_above_hull_meV_per_atom": 0, "magnetic_order": "none"}, "notes_on_the_results": {"notes": ["In 10²¹ V/m², Vzz comes out as −0.09 (asymmetry 0.22) at Ca. That isn't given as a value, since it changes much with the k-points.", "At Cu2, a coarser mesh of k-points changes the gradient by 6%.", "By Löwdin's projections, Cu1's d orbitals hold 9.73 electrons, and dxy + dx²−y² − (dxz + dyz)/2 − dz² is +0.01, with z along the axis of Vzz; Cu2's d orbitals hold 9.71 electrons, and dxy + dx²−y² − (dxz + dyz)/2 − dz² is +0.03, with z along the axis of Vzz. These counts move charge from anions to cations, so they compare only between sites with like neighbours, and to about 0.03 electron. A positive imbalance makes Vzz more positive, but uneven p orbitals, which aren't counted, often outweigh it.", "At Al1, Al2, Al3, Al4 and Al5, a coarser mesh of k-points may change the gradient by up to a quarter, or by 0.04 × 10²¹ V/m² where it is small.", "Where the asymmetry is near 1, Vzz's sign and axis say little."]}, "run_times": {"this_property": ["r²SCAN single point with electric field gradients, 2 runs (13 atoms): 13 s (500 k-points) and 24 s (1,215 k-points) on 16 vCPUs (AMD EPYC).", "r²SCAN single point (13 atoms, 500 k-points): 17 s on 16 vCPUs (AMD EPYC).", "Together these used 14 vCPU-minutes."]}}